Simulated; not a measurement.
{"material": "amorphous SiO₂/largely crystalline HfO₂ with an oxide layer of 75% Ge and 25% Pr", "family": "dipole layers between amorphous silica and largely crystalline hafnia", "design": {"dopant": "Ge", "codopant": "Pr", "share": 25}, "added_cations_1e14_per_cm2": {"Ge": 5.44, "Pr": 1.81}, "method": "Learned potentials made this structure. NEP89 quenched the two films, and PET-MAD relaxed them, and then, with every mass set to 25 u, melted the middle of the stack at 5000 K, held it at 3200 K for 4.5 ps, cooled it to 1400 K in 9 ps and then to 100 K, and relaxed it. r²SCAN in our DFT code at 500 eV (PAW, Γ point, dipole correction) then relaxed it for up to 12 steps, towards 0.12 eV/Å. Atoms tagged 0 stayed where the potentials put them, and those tagged 2 moved as one body. The undoped stacks' and crystalline oxides' values were calculated beforehand in our DFT code, with the same PAW files. A threshold shift is the vacuum step of a blank, which is the same stack with a layer of HfO₂, less this stack's. The learned potential is poor for open 4f shells, so it melted La in place of Pr, and only the DFT relaxation tells the two apart. There Pr is trivalent, with its 4f electrons held in the core, so their levels are left out of the gap.", "check_against_measurements": "This method missed its check: for six elements, differences between mean shifts were 0.32 V off, where 0.25 was allowed and predicting no change gives 0.44. That supports a large change's direction, and not its size. The other quantities are unchecked. No measured shift was compared for Ge. No measured shift was compared for Pr.", "limits": "There is no silicon channel, gate metal or fixed charge, and the layer was put at the interface by hand. The potentials have no explicit long-range electrostatics. PET-MAD's energies favour large dipoles more than r²SCAN's do, so it probably exaggerates differences between layers. The slab's free faces can set its gap. The melt's height is fixed by an assumed volume for each oxide, which the added thickness mostly repeats.", "note": "This is one small glass. Its step scatters from glass to glass by 0.6 to 1.2 V, depending on the layer, so only the mean of many is a prediction. A state's shares are as our DFT code divides it among the atoms, and another division would give other shares.", "caution": "Some of these results are doubtful; see the notes after them.", "zero_of_the_shifts": "The blank only adds HfO₂ to HfO₂, which should shift nothing, yet its vacuum step lies 0.26 ± 0.05 V from that of the stack with no layer, for an unknown cause. So the zero of these shifts is unsure by about that much, and those from the blank were mostly more negative than the measured ones. This layer's mean shift is negative from the blank and positive from the stack with no layer, so the calculation doesn't show which way it moves a threshold.", "threshold_shift_of_all_cells_V": {"mean": -0.194, "standard_error": 0.071, "cells": 126, "mean_from_the_stack_with_no_layer": 0.079}, "r2SCAN": {"vacuum_step_hafnia_less_silica_eV": -2.347, "slab_gap_eV": 3.505, "highest_filled_state_shares": {"O": 0.95, "Si": 0.03, "Hf": 0.0, "Ge": 0.0, "Pr": 0.02}, "lowest_empty_state_shares": {"O": 0.55, "Si": 0.0, "Hf": 0.18, "Ge": 0.25, "Pr": 0.01}, "threshold_shift_V": 1.176, "largest_force_left_eV_per_angstrom": 0.433, "dopants": {"Ge": {"effective_coordination_number": 3.95, "oxygen_bond_angstrom": 1.764, "share_of_its_oxygens_on_Si": 0.25, "share_of_its_oxygens_on_Hf": 0.6}, "Pr": {"effective_coordination_number": 4.52, "oxygen_bond_angstrom": 2.341, "share_of_its_oxygens_on_Si": 0.3, "share_of_its_oxygens_on_Hf": 0.8}}, "Si_O_Si_bridges": 42, "oxygens_on_one_Si": 12, "O_O_bonds": 0}, "structure_from_the_learned_potentials": {"cell_angstrom": [10.5, 10.5, 29.0], "elements": "O O O O O Si Si O O O O O O O Si O O Si O O O Si Si Si Si O O Si O O O Si O Si O O O O O O O Si O O O Si O Si O O Si Si O O Si O Si O O Si Si O O O Si O Si O O Si O Si Hf Hf Hf Hf Hf O O O O Hf O O Hf O Hf Hf Hf O O O O Hf O Hf O O O O O O O O O O O O O O O Hf Hf O Hf O Hf O O O Hf O Hf O O O O Hf O Hf O Hf Hf Hf O O O O O O O O O Hf Ge O Ge O Ge O O O Ge O O O O Pr O Ge O O O O Ge O Pr", "tags": "11101111001111100001111010001011000001101101100001000001001011000110000121212121212221212211122211122221221121121221221211112211111121221221221111111111111111111111111", "positions_angstrom": [[4.027, 1.001, 12.201], [2.403, 7.742, 10.502], [2.142, 4.691, 9.98], [6.349, 4.383, 5.668], [7.009, 8.978, 9.183], [3.337, 7.489, 11.827], [2.519, 4.568, 11.568], [4.874, 7.714, 11.324], [3.03, 7.819, 6.02], [0.044, 4.913, 8.398], [10.316, 0.417, 9.705], [6.323, 3.125, 12.572], [7.827, 10.138, 11.42], [5.892, 5.307, 11.44], [1.671, 0.876, 15.722], [4.617, 9.996, 6.189], [5.6, 1.878, 5.674], [1.66, 4.864, 8.455], [2.139, 3.711, 7.422], [3.102, 5.949, 12.165], [7.461, 7.512, 11.337], [5.48, 3.753, 11.396], [2.476, 8.909, 9.366], [7.954, 4.515, 5.932], [6.096, 6.764, 10.839], [3.749, 8.804, 8.369], [10.024, 2.492, 7.354], [2.183, 3.877, 5.802], [5.942, 2.951, 10.064], [4.959, 3.397, 7.747], [6.804, 1.298, 18.359], [10.289, 1.776, 10.555], [3.728, 3.622, 5.372], [8.817, 10.15, 6.068], [9.662, 0.844, 5.337], [1.021, 2.878, 5.206], [1.15, 9.013, 8.367], [7.609, 1.029, 13.767], [6.254, 6.535, 9.23], [2.187, 6.271, 7.859], [1.349, 2.084, 10.954], [8.578, 0.419, 12.621], [5.723, 0.973, 8.147], [9.45, 8.541, 9.897], [2.531, 10.161, 10.364], [6.803, 7.678, 8.219], [1.872, 5.429, 5.393], [10.202, 9.527, 8.851], [5.679, 7.827, 7.05], [2.279, 1.262, 14.246], [5.149, 3.364, 6.12], [10.038, 2.383, 5.726], [9.385, 9.998, 7.57], [8.171, 4.303, 7.548], [5.798, 0.552, 6.565], [3.632, 1.891, 9.417], [9.48, 3.697, 8.296], [8.848, 3.365, 5.186], [9.478, 1.598, 11.958], [4.233, 8.568, 6.855], [7.961, 8.82, 10.506], [9.495, 2.98, 9.766], [7.244, 10.468, 6.185], [8.555, 5.945, 5.416], [9.135, 7.288, 6.135], [4.675, 10.255, 14.8], [5.091, 2.272, 8.878], [8.223, 7.359, 7.494], [0.26, 7.228, 6.313], [1.817, 6.752, 6.348], [8.934, 8.699, 5.334], [9.713, 9.774, 14.998], [0.942, 1.313, 23.378], [7.892, 2.998, 18.219], [3.537, 3.063, 22.293], [10.392, 8.142, 19.656], [8.785, 6.563, 22.27], [3.753, 9.995, 20.209], [2.42, 4.812, 21.997], [8.932, 3.03, 20.147], [7.665, 4.814, 21.985], [2.497, 2.829, 18.433], [4.907, 3.067, 23.766], [7.35, 10.057, 23.803], [6.202, 1.311, 23.389], [9.577, 9.989, 20.004], [3.538, 6.565, 22.29], [3.563, 8.461, 15.168], [8.783, 10.063, 22.269], [2.094, 3.06, 23.814], [2.453, 10.036, 16.266], [1.055, 6.428, 19.904], [0.232, 5.689, 15.704], [6.202, 4.813, 23.386], [10.152, 3.062, 23.745], [0.946, 4.81, 23.38], [9.442, 1.889, 17.878], [6.109, 5.749, 17.461], [8.931, 4.802, 18.201], [4.947, 1.319, 21.808], [4.947, 8.313, 21.806], [7.351, 6.563, 23.801], [2.092, 6.563, 23.806], [6.294, 10.2, 20.229], [7.666, 8.312, 21.982], [10.194, 1.316, 21.788], [6.238, 3.545, 19.517], [1.01, 3.055, 19.885], [10.195, 8.317, 21.79], [9.015, 6.621, 20.147], [3.85, 6.152, 19.766], [6.203, 8.31, 23.385], [7.773, 6.551, 18.432], [7.35, 3.064, 23.803], [0.946, 8.314, 23.377], [3.931, 3.996, 17.292], [3.535, 10.066, 22.289], [4.906, 10.066, 23.761], [8.025, 6.701, 16.051], [2.091, 10.064, 23.81], [2.916, 10.015, 18.393], [2.908, 7.092, 16.446], [5.355, 1.446, 19.721], [0.115, 0.559, 15.456], [10.153, 6.564, 23.744], [4.906, 6.564, 23.766], [3.837, 3.22, 20.095], [5.544, 8.523, 19.736], [5.702, 4.935, 14.929], [2.459, 6.476, 18.295], [1.54, 4.716, 18.131], [10.442, 4.747, 19.632], [8.783, 3.064, 22.27], [10.241, 1.389, 19.618], [2.419, 1.315, 21.995], [10.194, 4.811, 21.792], [1.512, 0.903, 18.791], [2.421, 8.317, 21.996], [4.945, 4.818, 21.807], [4.044, 1.3, 18.185], [10.15, 10.069, 23.743], [7.666, 1.312, 21.991], [6.773, 3.052, 16.38], [7.205, 2.893, 14.248], [5.198, 4.916, 19.972], [1.804, 2.265, 16.53], [6.279, 6.353, 15.831], [3.858, 3.594, 11.587], [2.894, 1.27, 10.849], [9.69, 7.481, 17.826], [7.091, 8.409, 18.381], [4.559, 8.884, 17.966], [5.104, 3.677, 16.114], [8.89, 3.723, 14.31], [5.493, 7.811, 15.346], [0.032, 8.389, 15.256], [9.532, 9.86, 13.391], [6.448, 10.087, 16.724], [1.679, 8.431, 18.665], [4.006, 1.12, 13.941], [8.376, 9.722, 15.848], [3.097, 8.247, 13.263], [4.846, 2.467, 14.784], [1.394, 4.137, 12.604], [9.814, 7.04, 16.098], [6.334, 6.368, 19.962], [0.568, 3.767, 14.624]]}, "structure_after_r2SCAN": {"cell_angstrom": [10.5, 10.5, 29.0], "elements": "O O O O O Si Si O O O O O O O Si O O Si O O O Si Si Si Si O O Si O O O Si O Si O O O O O O O Si O O O Si O Si O O Si Si O O Si O Si O O Si Si O O O Si O Si O O Si O Si Hf Hf Hf Hf Hf O O O O Hf O O Hf O Hf Hf Hf O O O O Hf O Hf O O O O O O O O O O O O O O O Hf Hf O Hf O Hf O O O Hf O Hf O O O O Hf O Hf O Hf Hf Hf O O O O O O O O O Hf Ge O Ge O Ge O O O Ge O O O O Pr O Ge O O O O Ge O Pr", "tags": "11101111001111100001111010001011000001101101100001000001001011000110000121212121212221212211122211122221221121121221221211112211111121221221221111111111111111111111111", "positions_angstrom": [[4.15, 0.936, 12.002], [2.368, 7.643, 10.399], [2.13, 4.632, 9.991], [6.349, 4.383, 5.668], [6.952, 8.991, 9.146], [3.327, 7.409, 11.689], [2.587, 4.478, 11.566], [4.855, 7.658, 11.195], [3.03, 7.819, 6.02], [0.044, 4.913, 8.398], [10.34, 0.422, 9.683], [6.528, 3.034, 12.432], [7.67, 10.26, 11.258], [5.982, 5.278, 11.444], [1.541, 0.402, 15.284], [4.617, 9.996, 6.189], [5.6, 1.878, 5.674], [1.66, 4.864, 8.455], [2.139, 3.711, 7.422], [3.153, 5.887, 12.104], [7.428, 7.571, 11.325], [5.57, 3.716, 11.362], [2.464, 8.872, 9.34], [7.954, 4.515, 5.932], [6.124, 6.731, 10.805], [3.749, 8.804, 8.369], [10.024, 2.492, 7.354], [2.183, 3.877, 5.802], [5.966, 2.927, 10.01], [4.959, 3.397, 7.747], [6.574, 0.897, 17.956], [10.307, 1.768, 10.543], [3.728, 3.622, 5.372], [8.817, 10.15, 6.068], [9.662, 0.844, 5.337], [1.021, 2.878, 5.206], [1.15, 9.013, 8.367], [7.676, 0.861, 13.787], [6.316, 6.493, 9.209], [2.187, 6.271, 7.859], [1.371, 2.06, 10.943], [8.528, 0.36, 12.485], [5.723, 0.973, 8.147], [9.404, 8.581, 9.899], [2.488, 10.078, 10.393], [6.803, 7.678, 8.219], [1.872, 5.429, 5.393], [10.202, 9.527, 8.851], [5.679, 7.827, 7.05], [2.21, 0.8, 13.86], [5.149, 3.364, 6.12], [10.038, 2.383, 5.726], [9.385, 9.998, 7.57], [8.171, 4.303, 7.548], [5.798, 0.552, 6.565], [3.6, 1.862, 9.352], [9.48, 3.697, 8.296], [8.848, 3.365, 5.186], [9.482, 1.552, 11.943], [4.233, 8.568, 6.855], [7.901, 8.872, 10.466], [9.51, 2.981, 9.773], [7.244, 10.468, 6.185], [8.555, 5.945, 5.416], [9.135, 7.288, 6.135], [4.701, 10.039, 14.621], [5.073, 2.26, 8.859], [8.223, 7.359, 7.494], [0.26, 7.228, 6.313], [1.817, 6.752, 6.348], [8.934, 8.699, 5.334], [9.639, 9.251, 14.542], [0.746, 0.762, 22.946], [7.71, 2.545, 17.871], [3.341, 2.512, 21.862], [10.335, 7.619, 19.265], [8.589, 6.012, 21.838], [3.536, 9.385, 19.763], [2.224, 4.261, 21.566], [8.694, 2.48, 19.736], [7.469, 4.263, 21.554], [2.284, 2.244, 18.113], [4.711, 2.516, 23.335], [7.154, 9.506, 23.372], [6.006, 0.76, 22.958], [9.402, 9.435, 19.606], [3.342, 6.014, 21.859], [3.638, 8.161, 14.952], [8.587, 9.512, 21.837], [1.898, 2.51, 23.383], [2.319, 9.576, 15.861], [0.914, 5.844, 19.369], [0.475, 5.576, 16.01], [6.006, 4.262, 22.955], [9.956, 2.512, 23.313], [0.75, 4.259, 22.948], [9.195, 1.363, 17.451], [5.998, 5.369, 17.063], [8.762, 4.335, 17.832], [4.751, 0.768, 21.376], [4.751, 7.762, 21.375], [7.155, 6.012, 23.369], [1.896, 6.012, 23.375], [6.078, 9.73, 19.781], [7.47, 7.761, 21.551], [9.998, 0.765, 21.357], [5.946, 3.139, 19.077], [0.77, 2.461, 19.532], [9.999, 7.766, 21.358], [8.898, 6.118, 19.738], [3.654, 5.592, 19.234], [6.007, 7.759, 22.953], [7.666, 6.142, 18.054], [7.154, 2.513, 23.371], [0.75, 7.763, 22.946], [3.661, 3.717, 16.9], [3.339, 9.515, 21.858], [4.71, 9.515, 23.33], [8.06, 6.114, 15.696], [1.895, 9.512, 23.379], [2.724, 9.473, 17.945], [3.034, 6.568, 15.969], [5.096, 0.989, 19.287], [0.005, 0.007, 15.107], [9.957, 6.013, 23.313], [4.71, 6.014, 23.335], [3.55, 2.464, 19.743], [5.334, 8.089, 19.258], [5.666, 4.653, 14.574], [2.218, 5.804, 17.605], [1.292, 4.003, 17.714], [10.278, 4.196, 19.226], [8.587, 2.513, 21.838], [10.009, 0.822, 19.178], [2.223, 0.764, 21.563], [9.998, 4.26, 21.36], [1.282, 0.325, 18.374], [2.225, 7.766, 21.565], [4.749, 4.267, 21.375], [3.816, 0.797, 17.759], [9.954, 9.518, 23.312], [7.47, 0.761, 21.56], [6.594, 2.784, 16.1], [7.342, 2.791, 14.133], [5.104, 4.599, 19.554], [1.633, 1.772, 16.135], [6.274, 6.053, 15.465], [3.955, 3.554, 11.563], [2.891, 1.2, 10.77], [9.433, 7.267, 17.498], [6.889, 7.951, 17.934], [4.453, 8.566, 17.396], [4.948, 3.474, 15.787], [9.051, 3.551, 14.373], [5.611, 7.557, 14.978], [-0.023, 7.833, 14.622], [9.401, 9.586, 12.979], [6.468, 9.705, 16.316], [1.561, 7.824, 18.126], [3.975, 0.856, 13.725], [8.376, 8.977, 15.463], [3.078, 8.208, 13.087], [4.604, 2.311, 14.49], [1.563, 4.023, 12.71], [9.748, 6.775, 15.82], [6.208, 5.989, 19.61], [0.74, 3.614, 14.724]]}, "notes_on_the_results": {"known_limit": "Where our DFT code holds a lanthanide's 4f shell in the core, it uses pslibrary's PAW files with an added f projector. That projector was set by agreement with VASP, so a repeat in VASP isn't wholly independent. "}, "run_times": ["melt and quench of 2 cells with the learned potential PET-MAD, 64 runs (167 atoms): 2,354 to 7,652 s each on 4 vCPUs (AMD EPYC, Intel Xeon).", "r²SCAN relaxation in our DFT code, 128 runs (167 atoms): 115 to 1,089 s each on 16 vCPUs (AMD EPYC, Intel Xeon).", "HSE06 single point in our DFT code, 4 runs (167 atoms): 449 to 905 s each on 16 vCPUs (AMD EPYC, Intel Xeon)."]}